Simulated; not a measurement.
{"formula": "WNi2Pd6", "space_group": "C2/m", "property": "relaxed structure and formation energy", "method": {"name": "r²SCAN", "program": "dft", "known_error": "On alloys and other crystals with few anions or none in our tests, it missed measured formation enthalpies by 0.05 eV per atom and volumes by 1.5% on average. Its competing phases and elements may have used any of our builds. Put on one zero, their energies agreed within 0.13 meV per atom in nine of ten, but about one magnetic run in fifty ended in another state."}, "notes": ["A learned potential took the relaxation's first steps, and DFT finished it. No distortion of lower symmetry was looked for, except any that an order of spins or orbitals brings, so the crystal may be unstable against one.", "The values with spin–orbit coupling rest on a further run, with no atom moved. All the others leave it out.", "The hull is built from a list of measured and predicted phases of these elements, in the same method. Most of those were relaxed by a learned potential and then loosely by DFT, which in a few left the potential's cell as it was.", "In our tests the cohesive energies of 22 transition metals missed by 0.4 eV per atom on average, and a compound carries its elements' errors in proportion.", "The states at the Fermi level are averaged over about 0.1 eV.", "A label such as Pd1 counts that element's sites, in the structure's order.", "The formation energy is relative to bcc W, ferromagnetic fcc Ni and fcc Pd (ferromagnetic in r²SCAN, unlike the real metal; the moments lower that metal by about 10 meV per Pd atom).", "Our list of phases has no other structure of this formula, so none was compared."], "values": {"formation_energy_eV_per_atom": 0.005, "energy_above_hull_meV_per_atom": 94, "cohesive_energy_eV_per_atom": 4.65, "band_gap_eV": 0.0, "states_at_fermi_level_per_eV_per_atom": 0.88, "unenhanced_sommerfeld_coefficient_mJ_per_K2_per_mol_of_atoms": 2.08, "density_g_per_cm3": 12.35, "volume_Å3_per_atom": 14.04, "magnetic_order": "none", "formation_energy_with_spin_orbit_eV_per_atom": 0.008, "band_gap_with_spin_orbit_eV": 0.0, "states_at_fermi_level_with_spin_orbit_per_eV_per_atom": 0.89, "dimensions_of_bonding": 3, "is_polar": false, "nearest_neighbours_Å": {"Ni–Pd": 2.59, "W–Ni": 2.59, "Pd–Pd": 2.67}, "neighbours": {"W": "4 Ni at 2.59 Å, 6 Pd (2 at 2.65 and 4 at 2.69 Å) and 2 W at 2.74 Å [cuboctahedron]", "Ni": "2 W at 2.59 Å, 8 Pd at 2.59 to 2.87 Å and 2 Ni at 2.74 Å [cuboctahedron]", "Pd1": "2 Ni at 2.59 Å, 1 W at 2.65 Å and 9 Pd at 2.71 to 2.87 Å [cuboctahedron]", "Pd2": "9 Pd at 2.67 to 2.82 Å and 3 Ni (2 at 2.70 and 1 at 2.87 Å) [cuboctahedron]", "Pd3": "3 Ni (1 at 2.63 and 2 at 2.74 Å), 7 Pd at 2.67 to 2.74 Å and 2 W at 2.69 Å [cuboctahedron]"}, "lowest_mixture_of_other_formulas": [{"formula": "WPd8", "space_group": "I4/mmm", "share_of_atoms": 0.75, "formation_energy_eV_per_atom": -0.107, "structure_is_from": "Alexandria"}, {"formula": "WNi4", "space_group": "I4/m", "share_of_atoms": 0.139, "formation_energy_eV_per_atom": -0.061, "structure_is_from": "the Materials Project"}, {"formula": "Ni", "share_of_atoms": 0.111}], "energy_above_that_mixture_meV_per_atom": 94}, "structure": {"cell": {"a": 11.637, "b": 2.745, "c": 8.161, "beta": 104.23}, "sites": [["W", "2a", 0, 0, 0], ["Ni", "4i", 0.3405, 0, 0.79], ["Pd", "4i", 0.008, 0, 0.3271], ["Pd", "4i", 0.3274, 0, 0.4347], ["Pd", "4i", 0.3342, 0, 0.1095]], "relaxed_in": "r²SCAN", "before_relaxation": {"source": "a calculated one from the Alexandria database", "space_group": "C2/m", "cell": {"a": 11.801, "b": 2.772, "c": 8.236, "beta": 104.11}, "sites": [["W", "2a", 0, 0, 0], ["Ni", "4i", 0.3403, 0, 0.7897], ["Pd", "4i", 0.0075, 0, 0.3269], ["Pd", "4i", 0.3277, 0, 0.4354], ["Pd", "4i", 0.3344, 0, 0.109]]}}, "notes_on_the_results": {"notes": ["No lower state came from starting with parallel or opposed spins. The first, coarse run had moments, which died in the relaxation."]}, "run_times": {"relaxation_and_ground_state": ["The learned potential PET-OMat, first guess at the structure, which DFT may not use (9 atoms): 10 s on 4 vCPUs (AMD EPYC).", "r²SCAN single point, 3 runs (9 atoms): from 26 s (80 k-points, spin-polarised) to 34 s (480 k-points, light settings) on 4 vCPUs (Intel Xeon), summing to 86 s.", "r²SCAN single point, 18 runs: from 10 s (9 atoms, 800 k-points) to 73 s (18 atoms, 240 k-points, spin-polarised, light settings) on 16 vCPUs, summing to 9.3 min.", "r²SCAN relaxation, 2 runs (9 atoms, 400 k-points, spin-polarised, 7 steps): 36 to 50 s each on 16 vCPUs.", "r²SCAN single point with band energies (9 atoms, 400 k-points, bands at 546 k-points): 19 s on 16 vCPUs (AMD EPYC).", "r²SCAN single point with density of states (9 atoms, 144 k-points, 1,152-point k-mesh for the density of states): 9 s on 16 vCPUs (Intel Xeon).", "r²SCAN+SOC single point with density of states (9 atoms, 144 k-points, 1,152-point k-mesh for the density of states): 31 s on 16 vCPUs (AMD EPYC).", "Together these used 3.2 vCPU-hours."]}}